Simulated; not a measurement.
{"formula": "KMoO2F3", "space_group": "Imma", "property": "refractive index and optical absorption", "method": {"name": "r²SCAN by independent particles, moved to HSE06's gap, without excitons, local fields, phonons or spin–orbit coupling", "program": "dft", "known_error": "In our tests on 54 crystals with direct gaps over 1.2 eV, it missed the refractive index measured below the gap by 3% on average, while Abbe numbers were about a quarter too high, and absorption near the edge was often only half the measured."}, "notes": ["The onsets share the error of HSE06's gap. In our tests on 35 oxides of early transition metals to which it gave over 4 eV, HSE06's gap was always wider than the measured one, mostly an edge of absorption, by 1.0 eV on average.", "Coordinates of k are in the reciprocal axes of the conventional cell.", "The remaining notes are on the crystal's structure and ground state.", "In a wide-gap oxide of Ti, V, Nb, Ta, Mo or W, the gap in r²SCAN is typically 0 to 15% below the measured edge of absorption, by our tests."], "structure": {"cell": {"a": 5.471, "b": 6.308, "c": 12.942}, "sites": [["K", "4e", 0, 0.25, 0.6389], ["Mo", "4e", 0, 0.25, 0.1231], ["O", "8i", 0.2587, 0.25, 0.459], ["F", "4c", 0.25, 0.25, 0.25], ["F", "8h", 0, 0.0438, 0.8396]], "relaxed_in": "r²SCAN", "starting_structure": "a calculated one from the Open Quantum Materials Database"}, "values": {"refractive_index_at_long_wavelengths": 1.69, "electronic_permittivity": 2.84, "refractive_index_at_589_nm": 1.71, "refractive_index_at_589_nm_by_polarisation": {"along a": 1.85, "along b": 1.58, "along c": 1.7}, "birefringence_at_long_wavelengths": 0.249, "birefringence_at_589_nm": 0.273, "abbe_number": 35, "onset_of_direct_absorption_at_1_per_μm_eV": 5.48, "onset_above_band_gap_eV": 0.33, "onset_of_direct_absorption_at_10_per_μm_eV": 5.55, "direct_absorption_at_589_nm_per_μm": 0, "efficiency_of_an_ideal_solar_cell_0.5_μm_thick_by_direct_absorption_percent": 0.0}, "ground_state": {"method": "r²SCAN", "program": "dft", "energy_above_hull_meV_per_atom": 0, "magnetic_order": "none"}, "notes_on_the_results": {"notes": ["Every transition is moved up by 1.23 eV, which makes the least direct gap 5.16 eV, as in HSE06. That is also its band gap, to within 0.02 eV.", "The transition across r²SCAN's least direct gap, at a point near k = (0, 0.4, 0), is forbidden or nearly so: its Kane energy 2|p|²/m is under 0.01 eV. The first transition at that point whose mean Kane energy is 1 eV or more lies 1.26 eV higher.", "Direct absorption that is under 1 per μm, but can still matter in a thick piece, begins at the least direct gap of 5.16 eV.", "Some polarisation reaches 1 per μm at 5.42 eV, and at 6.30 eV all of them do, a spread of 0.88 eV. By axis, it is first reached at 5.42 eV along a, 5.51 eV along b and 6.30 eV along c.", "Up to 12 eV, the mean ε₂, smoothed by 0.1 eV, has peaks of 1.1 at 5.7 eV, 5.4 at 7.1 eV, 2.5 at 9.7 eV and 4.4 at 11.0 eV."]}, "run_times": {"this_property": ["HSE06 single point with band energies (14 atoms, 32 k-points, bands at 5 k-points): 17 s on 16 vCPUs (AMD EPYC).", "r²SCAN single point with independent-particle optics (14 atoms, 75 k-points, 113 bands, k·p interpolation between the k-points): 56 s on 4 vCPUs (AMD EPYC).", "r²SCAN single point with independent-particle optics (14 atoms, 75 k-points, 1 k-point for the optics, 36 empty bands): 14 s on 4 vCPUs (AMD EPYC).", "Together these used 9.2 vCPU-minutes."]}}